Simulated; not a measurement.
{"material": "amorphous Sb₁₈In₁₂Ge₁₁Te₅₉", "family": "selector and phase-change alloys", "design": {"base": "Te", "second": "Sb", "second_percent": 18, "third": "Ge", "third_percent": 11, "fourth": "In", "fourth_percent": 12}, "nominal_atomic_percent": {"Ge": 11.0, "In": 12.0, "Sb": 18.0, "Te": 59.0}, "method": "One cell of this glass, which learned potentials quenched from the melt and DFT then relaxed. One cell's values scatter about the glass's. The melts were cooled under a load, which was chosen to bring six trial glasses near their measured densities. So fast a quench leaves more disorder than a real glass has, and the composition may really crystallise or unmix. The cells were relaxed in r²SCAN+rVV10 at one k-point, without spin, first by VASP and then more tightly by our DFT code, which moved this cell's atoms by up to 0.07 Å. The density, the neighbours, the spectrum and HSE06's levels are our DFT code's, of the cells as it left them. The moduli, the formation energy and any dielectric constant are VASP's, of the cells as VASP had left them. A cell counts as relaxed if no force is over 0.15 eV/Å. A learned potential proposes how the ions follow a strain or a field, and directions in which it slides are pinned. That can leave one cell's modulus a fifth too high. The moduli are Voigt's averages, an upper bound. Neighbours are counted within 0.4 Å of the sum of their covalent radii but not across four-membered rings, and their means are over the atoms. The mean bond length averages each kind of bond's median. The formation energy is from the elements' crystals and molecules, whose runs had their own cutoff and k-meshes, with no correction. The electrons' responses are plain r²SCAN's. The spectrum is our DFT code's, of independent electrons on a 2×2×2 mesh, with the empty bands raised by HSE06's shift. Tauc's line is fitted where α is 100,000 to 400,000 per cm. The index is at 1550 nm, from that spectrum alone. The index leaves out the defects' absorption, below the Tauc gap or under 0.25 eV in r²SCAN. From that cut up to the foot of the range of Tauc's fit, or to 0.2 eV above the cut if that is higher, ε₂ is capped by a curve of Tauc's form, (1 − cut/E)², which is scaled to meet the spectrum there, so that ε₂ falls to zero with no step. That shape is a choice. The cut, and the share of ε₂ that the cap keeps, are the whole glass's. A nearly gapless cell's index can be a fifth from the others'. In plain r²SCAN this cell's gap is 0.35 eV at Γ, but 0.03 eV on the spectrum's mesh, so a gap at Γ overstates its band gap.", "check_against_measurements": {"summary": "Against measurements on chalcogenide films and glasses, this method's mean error, and its root-mean-square error in a change, were: density 3% low and 4% (32 cases, and 1 with no value); Young's modulus 14% low and 20% (32 cases); index 7% high and 11% (18 cases); dielectric constant κ 4% high and 24% (8 cases, and 2 with no value); Tauc gap 22% low and 29% (27 cases). Over amorphous materials of all sorts, they were 1% high and 2% for 50 bond lengths, and 1% high and 13% for 53 coordination numbers. Between like materials the Tauc gap did no better than predicting no change. There were too few cases to judge dielectric constant κ. No formation energy or thermal conductivity was compared. The check didn't have the cap on the spectrum, or our DFT code's relaxation, spectra and levels, so the errors with those are untested.", "properties": {"density": {"bar": "met", "least_change_taken_as_resolved": "10%"}, "Young's modulus": {"bar": "missed, with an error in a change of 20%, against a bar of 13% and 44% for predicting no change", "least_change_taken_as_resolved": "22%"}, "refractive index": {"bar": "missed, with an error in a change of 11%, against a bar of 3.5% and 22% for predicting no change", "least_change_taken_as_resolved": "13%"}, "mean bond length": {"bar": "missed, with an error in a change of 2.7% among films, against a bar of 2% and 22% for predicting no change", "least_change_taken_as_resolved": "4%"}, "mean coordination number": {"bar": "missed, with an error in a change of 13% (15% among films), against a bar of 10% and 69% for predicting no change", "least_change_taken_as_resolved": "17%"}}, "failed": {"Tauc gap, between like materials": "an error in a change of 29%, against a bar of 9% and 24% for predicting no change"}}, "atoms_in_the_cell": {"Ge": 11, "In": 12, "Sb": 18, "Te": 59}, "density_g_per_cm3": 5.803, "youngs_modulus_gpa": null, "mean_coordination": 2.92, "mean_bond_length_angstrom": 2.841, "formation_energy_ev_per_atom": -0.081, "refractive_index": 4.568, "tauc_gap_ev": 0.659, "bulk_modulus_gpa": null, "shear_modulus_gpa": null, "hse06_gap_between_levels_at_gamma_ev": 0.473, "failures": ["It gave no response to a field. As VASP had left it, its gap in r²SCAN is under 0.25 eV, which is too narrow for a finite field."], "structure_from_the_learned_potential": {"cubic_cell_side_angstrom": 14.958, "positions_angstrom": {"Ge": [[0.781, 11.272, 0.98], [12.138, 2.037, 2.197], [9.939, 12.619, 7.553], [6.924, 1.698, 11.768], [3.806, 10.368, 9.447], [3.938, 9.31, 5.166], [3.123, 3.229, 4.291], [8.506, 11.943, 14.642], [2.96, 3.217, 7.982], [2.457, 7.384, 7.828], [8.635, 8.486, 12.842]], "In": [[7.137, 11.571, 4.037], [7.46, 5.402, 2.861], [6.183, 4.369, 6.577], [13.581, 1.471, 8.634], [8.57, 1.683, 0.031], [9.077, 8.894, 8.816], [1.156, 7.718, 13.465], [12.67, 6.486, 12.142], [3.759, 14.333, 3.31], [11.368, 6.14, 2.378], [5.252, 6.722, 14.337], [0.655, 10.76, 6.849]], "Sb": [[4.587, 3.163, 14.328], [9.176, 4.822, 11.111], [7.956, 0.778, 2.832], [12.797, 9.536, 3.448], [9.587, 0.365, 8.089], [0.822, 14.679, 8.508], [10.158, 4.63, 6.909], [12.074, 11.781, 9.018], [12.054, 13.185, 1.144], [13.725, 2.954, 4.187], [1.078, 1.35, 1.344], [8.462, 13.089, 11.125], [11.874, 4.951, 9.911], [2.915, 13.507, 11.638], [10.517, 8.267, 5.405], [12.171, 9.523, 14.312], [0.99, 3.909, 11.704], [4.923, 9.722, 11.886]], "Te": [[4.716, 1.862, 6.608], [0.288, 5.956, 8.906], [4.664, 1.932, 2.441], [9.079, 7.721, 2.724], [13.625, 7.665, 1.493], [9.762, 11.485, 5.139], [5.854, 0.615, 13.922], [14.259, 11.917, 3.142], [1.261, 9.813, 9.404], [5.469, 3.84, 11.623], [6.844, 9.021, 14.681], [2.608, 10.992, 12.884], [3.922, 12.91, 9.054], [7.373, 0.132, 5.679], [2.54, 11.453, 4.883], [10.099, 14.072, 14.034], [5.759, 9.233, 3.331], [10.79, 3.827, 0.913], [8.239, 7.156, 6.685], [14.483, 0.191, 3.956], [0.77, 4.086, 2.526], [10.307, 6.693, 13.785], [11.649, 1.981, 6.631], [14.669, 8.397, 5.625], [8.063, 3.539, 8.73], [3.534, 6.999, 11.991], [13.621, 12.744, 6.864], [3.33, 6.096, 1.235], [4.223, 5.409, 8.558], [5.11, 9.087, 7.519], [13.807, 11.963, 14.072], [2.2, 8.729, 0.923], [6.791, 0.075, 9.74], [2.24, 7.231, 4.905], [13.483, 1.039, 0.142], [6.938, 13.261, 1.75], [14.571, 5.308, 13.933], [10.712, 0.082, 3.363], [8.545, 3.529, 4.784], [1.926, 0.673, 5.256], [13.99, 8.915, 11.913], [11.538, 14.555, 10.056], [10.542, 10.742, 1.629], [5.294, 13.177, 5.532], [5.024, 5.607, 4.312], [10.139, 10.534, 12.268], [2.42, 13.448, 0.94], [7.385, 7.66, 10.703], [9.51, 2.173, 12.176], [0.512, 3.845, 7.142], [7.192, 4.662, 0.112], [7.821, 11.51, 8.707], [6.3, 12.376, 12.73], [12.237, 5.808, 5.056], [2.483, 1.676, 10.01], [13.32, 2.773, 11.189], [1.966, 1.817, 13.533], [0.111, 13.679, 11.024], [11.787, 8.725, 8.216]]}}, "structure_relaxed_by_dft": {"cubic_cell_side_angstrom": 15.044, "positions_angstrom": {"Ge": [[0.895, 11.381, 1.01], [12.16, 2.059, 2.245], [9.987, 12.666, 7.501], [6.931, 1.744, 11.874], [3.853, 10.235, 9.567], [4.056, 9.334, 5.159], [3.386, 3.265, 4.444], [8.65, 11.906, 14.528], [2.913, 3.28, 8.104], [2.394, 7.421, 7.786], [8.593, 8.52, 12.845]], "In": [[7.142, 11.628, 3.99], [7.509, 5.427, 2.952], [6.272, 4.553, 6.711], [13.558, 1.349, 8.767], [8.892, 1.403, 15.034], [9.048, 8.965, 8.936], [1.146, 7.811, 13.553], [12.778, 6.489, 12.244], [3.751, 14.499, 3.37], [11.398, 6.195, 2.321], [5.368, 6.856, 14.558], [0.675, 10.803, 6.905]], "Sb": [[4.749, 3.234, 14.567], [9.25, 4.875, 11.183], [8.115, 0.706, 2.785], [12.832, 9.777, 3.464], [9.56, 0.327, 8.038], [0.818, 14.763, 8.597], [10.175, 4.68, 6.961], [12.137, 11.856, 9.039], [12.184, 13.269, 1.068], [13.795, 2.996, 4.198], [1.036, 1.47, 1.366], [8.342, 13.147, 11.048], [12.03, 4.962, 9.99], [2.935, 13.486, 11.678], [10.667, 8.269, 5.421], [12.168, 9.556, 14.315], [0.984, 3.894, 11.893], [4.891, 9.748, 12.074]], "Te": [[4.719, 2.017, 6.667], [0.186, 6.044, 8.837], [4.878, 1.953, 2.57], [9.106, 7.735, 2.755], [13.595, 7.846, 1.519], [9.783, 11.51, 5.112], [5.951, 0.688, 14.085], [14.41, 12.121, 3.107], [1.289, 9.701, 9.41], [5.526, 3.902, 11.777], [6.938, 9.145, 14.929], [2.547, 11.048, 13.012], [3.935, 12.779, 9.116], [7.413, 0.154, 5.681], [2.601, 11.508, 5.014], [10.286, 14.032, 13.926], [5.656, 9.456, 3.032], [10.846, 3.85, 0.921], [8.292, 7.265, 6.692], [14.612, 0.239, 4.092], [0.603, 4.135, 2.449], [10.449, 6.783, 13.849], [11.66, 1.984, 6.73], [14.68, 8.518, 5.557], [8.131, 3.569, 8.814], [3.584, 7.081, 12.171], [13.711, 12.763, 6.883], [3.335, 6.117, 1.222], [4.198, 5.483, 8.619], [5.153, 8.941, 7.658], [13.968, 11.969, 14.176], [2.173, 8.74, 0.972], [6.671, 0.162, 9.833], [2.176, 7.386, 4.858], [13.523, 1.043, 0.197], [7.13, 13.326, 1.707], [14.688, 5.367, 14.05], [10.823, 0.028, 3.365], [8.557, 3.531, 4.878], [1.988, 0.6, 5.37], [14.07, 8.946, 11.968], [11.543, 14.554, 10.06], [10.605, 10.848, 1.551], [5.338, 13.255, 5.545], [5.067, 5.689, 4.381], [10.162, 10.609, 12.22], [2.617, 13.51, 0.987], [7.24, 7.686, 10.639], [9.551, 2.21, 12.18], [0.499, 3.879, 7.154], [7.278, 4.701, 0.18], [7.784, 11.606, 8.599], [6.349, 12.467, 12.806], [12.237, 5.798, 5.03], [2.434, 1.669, 10.097], [13.375, 2.768, 11.282], [1.952, 1.865, 13.68], [0.135, 13.641, 11.072], [11.76, 8.724, 8.252]]}}, "structure_as_vasp_had_left_it": {"cubic_cell_side_angstrom": 15.059, "positions_angstrom": {"Ge": [[0.892, 11.391, 1.055], [12.19, 2.056, 2.253], [9.978, 12.691, 7.521], [6.953, 1.74, 11.89], [3.852, 10.254, 9.565], [4.034, 9.353, 5.153], [3.392, 3.263, 4.459], [8.641, 11.927, 14.566], [2.923, 3.283, 8.12], [2.403, 7.428, 7.79], [8.619, 8.536, 12.854]], "In": [[7.154, 11.632, 4.005], [7.507, 5.433, 2.955], [6.3, 4.569, 6.716], [13.563, 1.348, 8.785], [8.889, 1.434, 0.011], [9.064, 8.967, 8.931], [1.156, 7.841, 13.549], [12.806, 6.501, 12.245], [3.765, 14.515, 3.385], [11.396, 6.201, 2.297], [5.38, 6.836, 14.545], [0.645, 10.813, 6.898]], "Sb": [[4.747, 3.231, 14.572], [9.268, 4.883, 11.201], [8.12, 0.701, 2.8], [12.823, 9.788, 3.465], [9.536, 0.348, 8.069], [0.813, 14.77, 8.612], [10.217, 4.663, 6.965], [12.131, 11.866, 9.057], [12.193, 13.283, 1.078], [13.809, 3.017, 4.222], [1.061, 1.484, 1.392], [8.381, 13.129, 11.082], [12.04, 4.965, 9.988], [2.929, 13.498, 11.698], [10.669, 8.282, 5.41], [12.19, 9.567, 14.332], [0.99, 3.903, 11.898], [4.912, 9.762, 12.077]], "Te": [[4.736, 2.02, 6.684], [0.186, 6.049, 8.838], [4.892, 1.957, 2.573], [9.102, 7.751, 2.737], [13.608, 7.865, 1.508], [9.799, 11.516, 5.128], [5.951, 0.679, 14.093], [14.394, 12.156, 3.134], [1.288, 9.701, 9.406], [5.537, 3.9, 11.783], [6.932, 9.149, 14.915], [2.562, 11.05, 13.042], [3.92, 12.805, 9.12], [7.414, 0.154, 5.703], [2.588, 11.533, 5.01], [10.277, 14.054, 13.95], [5.647, 9.464, 3.046], [10.907, 3.842, 0.879], [8.3, 7.26, 6.692], [14.644, 0.249, 4.101], [0.593, 4.162, 2.458], [10.462, 6.782, 13.855], [11.676, 1.984, 6.724], [14.674, 8.516, 5.547], [8.164, 3.56, 8.826], [3.591, 7.091, 12.159], [13.706, 12.796, 6.9], [3.332, 6.104, 1.199], [4.213, 5.489, 8.632], [5.147, 8.967, 7.638], [14.0, 11.977, 14.212], [2.19, 8.73, 0.978], [6.718, 0.149, 9.843], [2.172, 7.392, 4.856], [13.566, 1.009, 0.219], [7.128, 13.332, 1.71], [14.72, 5.385, 14.062], [10.839, 0.017, 3.369], [8.574, 3.528, 4.873], [2.002, 0.611, 5.398], [14.076, 8.977, 11.97], [11.53, 14.575, 10.082], [10.604, 10.855, 1.55], [5.345, 13.266, 5.563], [5.057, 5.698, 4.385], [10.185, 10.625, 12.222], [2.583, 13.552, 1.001], [7.266, 7.678, 10.663], [9.572, 2.213, 12.209], [0.507, 3.878, 7.155], [7.298, 4.686, 0.181], [7.781, 11.606, 8.619], [6.34, 12.489, 12.816], [12.249, 5.797, 5.01], [2.435, 1.665, 10.115], [13.383, 2.777, 11.305], [1.959, 1.876, 13.698], [0.121, 13.644, 11.091], [11.787, 8.751, 8.229]]}}, "notes_on_the_results": {"why_null": "Values of youngs_modulus_gpa, bulk_modulus_gpa and shear_modulus_gpa that aren't known to be sound are left out."}, "run_times": ["melt and quench on a learned NEP in LAMMPS, and an anneal on PET-MAD-S 1.6, 6 runs (100 atoms): 1,054 to 1,991 s each on 4 vCPUs (AMD EPYC).", "r²SCAN+rVV10 relaxation in our DFT code, 6 runs (100 atoms): 90 to 255 s each on 8 vCPUs (AMD EPYC, Intel Xeon).", "r²SCAN optical spectrum and HSE06 levels in our DFT code, 6 runs (100 atoms): 151 to 234 s each on 16 vCPUs (AMD EPYC, Intel Xeon)."]}